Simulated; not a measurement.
{"formula": "Rb3Ac(BO3)2", "space_group": "P-3m1", "property": "lattice thermal conductivity", "of": {"temperature_K": 300}, "method": {"name": "harmonic phonons by finite displacements in r²SCAN", "program": "Our DFT code for the forces and phonopy 4.13 for the interpolation, with our own scripts for the force constants and sums", "known_error": "In our tests of r²SCAN, 11 of 136 crystals with a measured structure had an imaginary mode, and in 7 crystals whose lowest mode was at 20i to 73i cm⁻¹, VASP's lay within 9 cm⁻¹ of it."}, "notes": ["The vibrations are calculated without spin–orbit coupling, which can shift them with such heavy atoms.", "The remaining notes are on the crystal's structure and ground state.", "The gap in r²SCAN is typically 20 to 30% too narrow, by our tests."], "caution": "Some of these results are doubtful; see the notes after them.", "structure": {"cell": {"a": 5.824, "c": 7.253}, "sites": [["Rb", "1a", 0, 0, 0], ["Rb", "2d", "1/3", "2/3", 0.2296], ["Ac", "1b", 0, 0, 0.5], ["B", "2d", "1/3", "2/3", 0.7121], ["O", "6i", 0.1958, 0.8042, 0.7121]], "relaxed_in": "r²SCAN", "starting_structure": "a calculated one from the Alexandria database"}, "values": {"conductivity_W_per_m_K": null}, "ground_state": {"method": "r²SCAN", "program": "our DFT code", "energy_above_hull_meV_per_atom": 0, "magnetic_order": "none"}, "notes_on_the_results": {"notes": ["No conductivity was calculated, since the Boltzmann equation needs every phonon to be real.", "There are imaginary modes at 1 of the 4 wavevectors that were calculated. The lowest calculated mode is 26i cm⁻¹ at M. It has 82% of its kinetic energy on Rb and 12% on Ac, and moves the atoms mostly along c. Rb moves furthest. So the crystal would distort at 0 K, unless zero-point motion prevents it. Heat can make such a structure stable, which harmonic phonons can't show."]}, "run_times": {"this_property": ["Our DFT code, r²SCAN single point (12 atoms, 144 k-points): 17 s on 4 vCPUs (Intel Xeon).", "Our DFT code, r²SCAN single point, 41 runs: from 13 s (12 atoms, 144 k-points) to 2.2 min (24 atoms, 72 k-points) on 16 vCPUs (Intel Xeon), summing to 30 min.", "Our DFT code, r²SCAN DFPT permittivity and Born charges with their ground state (12 atoms, 4×4×4 k-mesh): 54 s on 16 vCPUs (Intel Xeon).", "phonopy, phonon spectrum and thermal properties from given force constants (12 atoms): 3 s on 4 vCPUs (AMD EPYC).", "phonopy, phonon density of states from given force constants (12 atoms): 3 s on 4 vCPUs (AMD EPYC).", "Together these used 8.2 vCPU-hours."]}}